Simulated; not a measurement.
{"formula": "Ir2CuSn", "space_group": "Fm-3m", "property": "plasma frequency and Fermi velocity", "method": {"name": "r²SCAN", "program": "The DFT code and BoltzTraP2 26.3.1", "known_error": "In our tests on 28 metals, its plasma frequencies missed the measured ones by 13% in the median and were mostly too high, most of all in the magnets Fe and FeSn, at 1.7 and 2.6 times the measured."}, "notes": ["BoltzTraP2 interpolated the bands from 120 irreducible k-points. The sums over the Fermi surface are at 300 K, without spin–orbit coupling. The plasma frequency is Drude's, unscreened. All electrons are taken to have one mean free path λ, which isn't calculated. Correlations that make electrons heavier are left out."], "structure": {"cell": {"a": 6.194}, "sites": [["Ir", "8c", 0.25, 0.25, 0.25], ["Cu", "4a", 0, 0, 0], ["Sn", "4b", 0.5, 0.5, 0.5]], "relaxed_in": "r²SCAN", "starting_structure": "a calculated one from the Alexandria database"}, "values": {"plasma_frequency_eV": 5.76, "rms_fermi_velocity_1e5_m_per_s": 7.83, "resistivity_times_mean_free_path_1e-16_ohm_m2": 12.1}, "ground_state": {"method": "r²SCAN", "program": "dft", "energy_above_hull_meV_per_atom": 97, "magnetic_order": "none"}, "notes_on_the_results": {"notes": ["On their own k-mesh, these sums have 0.31 states per eV and atom at the Fermi level."]}, "run_times": {"this_property": ["r²SCAN single point with band energies, 3 runs (4 atoms, 9×9×9 k-mesh): from 10 s (bands at 56 k-points) to 17 s (bands at 320 k-points) on 4 vCPUs (Intel Xeon), summing to 41 s.", "BoltzTraP2, band interpolation and Boltzmann transport, 2 runs (4 atoms, 4 bands): 10 s (120 irreducible k-points) and 12 s (56 irreducible k-points) on 4 vCPUs (Intel Xeon).", "Together these used 4.2 vCPU-minutes."]}}